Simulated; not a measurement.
{"formula": "SrCaNi4Ge2", "space_group": "P-6m2", "property": "Bader charges", "method": {"name": "r²SCAN, with Bader's analysis of the density", "program": "our DFT code", "known_error": "In our tests on over 100 crystals, our DFT code's and VASP's mean charges of an element differed by 0.01 e in the median, and by about 0.3 e at most, in perchlorates, where our DFT code's match a calculation with all the electrons."}, "notes": ["A Bader charge is not an oxidation state: in a salt it's usually smaller, and in an alloy it also counts how the atoms share the space.", "Our own script averages the atoms' charges, and gives any maximum of the density on a bond between two like atoms of a non-metal or metalloid to those atoms.", "Electrons between the atoms, as in an electride, count as an atom's unless the density has a maximum there."], "values": {"mean_charges_e": {"Sr": 1.34, "Ca": 1.4, "Ni": -0.47, "Ge": -0.43}, "mean_basin_volumes_Å3": {"Sr": 20.2, "Ca": 14.6, "Ni": 17.0, "Ge": 21.5}}, "structure": {"cell": {"a": 4.075, "c": 10.134}, "sites": [["Sr", "1a", 0, 0, 0], ["Ca", "1d", "1/3", "2/3", 0.5], ["Ni", "2g", 0, 0, 0.2938], ["Ni", "2h", "1/3", "2/3", 0.224], ["Ge", "2i", "2/3", "1/3", 0.259]], "relaxed_in": "r²SCAN", "starting_structure": "a calculated one from the Open Quantum Materials Database"}, "ground_state": {"method": "r²SCAN", "program": "our DFT code", "energy_above_hull_meV_per_atom": 4, "magnetic_order": "none"}, "run_times": {"this_property": ["Our DFT code, r²SCAN single point with Bader charges (8 atoms, 720 k-points): 29 s on 4 vCPUs (AMD EPYC)."]}}